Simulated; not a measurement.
{"formula": "CuIrS2", "space_group": "P2/m", "property": "Mössbauer parameters", "of": {"nucleus": "193Ir"}, "method": {"name": "r²SCAN", "program": "dft", "known_error": "These runs use's own PAW data, which differ from the ground state's."}, "notes": ["Spin–orbit coupling is left out, which can move the gradients at and beside Ir. In our tests it moved some heavy elements' by next to nothing, and Bi's in Bi₂Se₃ by over half.", "Where the asymmetry is near 1, the signs and Vzz's axis say little.", "The remaining notes are on the crystal's structure and ground state.", "r²SCAN puts Cu's and Ag's filled d levels too high, so such a compound's gap is typically 0.6 to 1.1 eV too narrow, and can close."], "structure": {"cell": {"a": 6.173, "b": 3.582, "c": 6.281, "beta": 104.88}, "sites": [["Cu", "2m", 0.4442, 0, 0.1964], ["Ir", "1a", 0, 0, 0], ["Ir", "1f", 0, 0.5, 0.5], ["S", "2m", 0.193, 0, 0.7156], ["S", "2n", 0.2054, 0.5, 0.2269]], "relaxed_in": "r²SCAN", "starting_structure": "a calculated one from the Alexandria database"}, "values": {"sites": {"Ir1": {"isomer_shift_mm_per_s": -0.84, "quadrupole_splitting_mm_per_s": 2.08, "Vzz_1e21_V_per_m2": 11.9, "asymmetry": 0.92, "Vzz_axis": "at 79° to its shortest bond (to S)"}, "Ir2": {"isomer_shift_mm_per_s": -0.53, "quadrupole_splitting_mm_per_s": 1.89, "Vzz_1e21_V_per_m2": 12.0, "asymmetry": 0.34, "Vzz_axis": "at 65° to its shortest bond (to S)"}}, "mean_isomer_shift_mm_per_s": -0.69}, "ground_state": {"method": "r²SCAN", "program": "dft", "energy_above_hull_meV_per_atom": 87, "magnetic_order": "none"}, "notes_on_the_results": {"notes": ["The parameters are for atoms at rest. Velocities are for the γ ray of 73 keV. The splitting has the sign of eQVzz, for the ground level's tabulated quadrupole moment Q of +751 mb (Stone, IAEA, INDC(NDS)-0833, 2021). A site's number counts its element's sites in the structure's order.", "By Löwdin's projections in the DFT code, Ir1's d orbitals hold 7.90 electrons, and dxy + dx²−y² − (dxz + dyz)/2 − dz² is −0.02, with z along the axis of Vzz; Ir2's d orbitals hold 7.86 electrons, and dxy + dx²−y² − (dxz + dyz)/2 − dz² is −0.05, with z along the axis of Vzz. These counts move charge from anions to cations, so they compare only between sites with like neighbours, and to about 0.03 electron. A positive imbalance makes Vzz more positive, but uneven p orbitals, which aren't counted, often outweigh it.", "The isomer shift is against Ir metal, from the density at the nucleus by a straight line that is fitted to the measured shifts of 7 sites. So few sites make the known error itself unsure, and five of them are complex ions, which we calculated in salts of our own choice."]}, "run_times": {"this_property": ["r²SCAN single point with electric field gradients (8 atoms, 294 k-points): 11 s on 4 vCPUs (Intel Xeon).", "r²SCAN single point (8 atoms, 294 k-points): 33 s on 4 vCPUs (Intel Xeon).", "Together these used 2.9 vCPU-minutes."]}}